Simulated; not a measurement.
{"film": "amorphous InGaZnO₄ of low density (5.53 g/cm³)", "defect": "one H in an oxygen vacancy", "method": "Plane-wave PAW DFT in VASP 6.6.1, with the potentials In_d, Ga_d_GW, Zn, O and H, at 450 eV, in a periodic amorphous cell of about 72 metal atoms, made self-consistent at the one k-point (¼, ¼, ¼). Each run begins with a rough one in PBEsol, which in a charged cell gives a BRMIX warning, as it starts from neutral atoms. Every run is a single point at a structure that r²SCAN relaxed in our DFT code, in a cell that a learned potential had quenched. A defect's structure is a minimum from a search about one site. It needn't be the lowest there, nor its charge the stable one. The cell has one defect for about 100 O, and a uniform background cancels any charge. Its O are matched to the perfect film's by the least movement, which also names any vacant site, and a distance from the defect is from the nearest of that site and its H. r²SCAN and LAK are meta-GGAs, and HSE06 is a screened hybrid. A shift is a core electron's binding energy, as XPS sees it, less its element's mean in the perfect cell. An initial-state shift has no hole, and is that of the depth of r²SCAN's 1s level, for the metals too. A shift with the hole comes from the cost in total energy of taking an electron from one atom's O 1s, In 3d, Ga 2p or Zn 2p shell and out of the cell, while the valence electrons relax, without spin, and the atoms and the other core electrons are held. That cost less the 1s level's depth is set against its mean over eight O, or two atoms of that metal, drawn at random from the perfect cell, and the difference is added to the initial-state shift. A defect's cell is aligned with the perfect one on the levels of the half of the atoms that lie furthest from the defect. The atoms described are any hydroxyl's O, the nearest metal to any H on metal and, where electrons are trapped, the nearby metal or pair of metals whose spheres gain most s electrons in r²SCAN. Beside an H, those must also match the metals that hold the electrons in our DFT code. If that leaves no O or no metal, the most changed one is added, which is that within 4 Å whose 1s level the defect moves most, up or down. In, Ga and Zn count as bonded to O within 2.65, 2.35 and 2.5 Å, and to H within 2.45, 2.2 and 2.25, and H to O within 1.3.", "film's_making": "The film is modelled by 8 cubic, periodic and stoichiometric cells of 168 atoms, with no surface and no hydrogen of their own. A learned potential cooled each from a melt, at 10 K/ps from 1,900 to 700 K, in a swollen box that it then released, which left it less dense, with wider voids. r²SCAN relaxed the cells to zero pressure, though a cube keeps a shear stress of about 1 GPa, and aged them: it put a vacancy (neutral, and +2) or a proton at each O, or a hydride beside each metal atom, relaxed, undid that and relaxed again, and kept any form that was over 0.04 eV lower with no O–O or metal–metal bond. A wider search can still find lower ones. A sputtered or ALD film isn't made so, and its structure may differ.", "known_errors": "An initial-state shift can have the wrong sign beside a defect: in our first 450 or so defects, r²SCAN's hole added 0.4 to 1.0 eV at a hydroxyl, and took 0.3 to 1.0 eV from a metal with trapped electrons, 0.2 ± 0.1 from a hydride's metal and 0.1 ± 0.2 from an O beside a vacancy. Beside a charged defect that was alone, with no free carriers, the shifts would be roughly 0.2 eV higher for each positive charge and lower for each negative one, which can be 100% of them, and that isn't added. The few drawn atoms leave the zero of the shifts with a hole unsure by about 0.04 eV, or 8% of a shift of 0.5 eV. In five defects' cells, a cutoff of 600 eV or four k-points moved r²SCAN's shifts by at most 0.01 eV, or 2% of their mean size. Between gases, such shifts were within about 5% of those of PySCF with all electrons, though each metal had only two or three gases. No larger cell was tried, and no second code has repeated a film.", "lab_check": "Against hydroxyls' measured O 1s shifts in eight crystalline hydroxides and oxyhydroxides, r²SCAN's were 14% (0.16 eV) off on average, mostly too small, which passes our bar of 25%. LAK's and HSE06's were 12% off. In amorphous InGaZnO₄, ZnGa₂O₄ and ZnAl₂O₄, seven separations of O 1s from a metal's line, less the same in that metal's own oxide, were 92% (0.23 eV) off in r²SCAN, which misses that bar, though the sources themselves scatter by 0.1 to 0.3 eV. The shifts of metal–metal bonds in GaSe and InSe had the right sign and were 33% too small, but are too few for a test. No shift at a vacancy or a hydride was checked.", "series": "XPS shifts: single H atoms in oxygen vacancies in amorphous InGaZnO₄ of low density (5.53 g/cm³)", "cell": {"name": "cell 5, site 166", "atoms_with_no_defect": "In24 Ga24 Zn24 O96", "side_Å": 13.09, "film's_density_g/cm³": 5.53}, "charge": "−1", "hydrogen_is": "H on metal", "metals_about_the_vacant_site_in_the_perfect_film": "GaZn3", "atoms_within_4_Å_of_the_defect_or_described_below,_by_their_numbers_in_this_cell,_xyz_in_Å": "the vacant site: -0.22 -0.99 0.40; H 167: 0.00 0.00 0.00; Zn 57: -1.17 0.70 0.99; Zn 59: 0.41 0.28 -1.62; Ga 43: 0.58 -1.08 2.49; Zn 52: -0.84 -3.22 -0.44; Zn 69: -2.41 -2.22 1.27; O 120: 2.21 -0.49 1.55; O 145: -1.17 -1.77 2.89; O 112: 0.98 -3.02 -1.09; O 136: -1.17 2.54 0.68; O 79: -2.93 -0.14 0.98; O 116: -0.12 0.59 2.91; O 100: -0.44 2.00 -2.21; O 163: 2.23 2.09 -0.46; O 97: -0.08 -0.99 -2.98; O 110: 2.29 -0.51 -2.16; In 0: 0.47 3.17 -0.29; Ga 37: 2.81 1.26 1.09; O 144: -2.67 0.26 -1.98; O 141: -0.05 -4.45 0.92; O 157: 1.62 -2.39 3.23; Ga 36: 1.41 -2.23 -2.65; Zn 62: 1.77 -4.12 0.27; O 77: -1.83 -3.26 -2.30; Ga 34: -3.85 -0.09 -0.68; Zn 53: -1.99 -1.35 -3.07; Ga 24: -2.30 1.97 -2.49; Ga 39: 3.17 -2.06 2.18", "about_this_form": ["In r²SCAN this form's highest filled level lies over the conduction edge or within 0.3 eV of it, so in a larger cell the band may take its electrons.", "Its H is bonded as at charge +1, and metals nearby trap the two further electrons. Except in Ga-rich films with no In, such forms nearly always lie over their site's form at +1 in HSE06, even with the Fermi level at the conduction edge."], "atoms": [{"line": "O 1s of atom 120", "is": "the most changed O within 4 Å", "neighbours_(and_how_many_O_each_metal_has)": "Ga at 1.90 Å (4 O), Ga at 1.95 Å (4 O), Ga at 1.98 Å (4 O)", "from_the_defect_Å": 2.73, "in_the_perfect_film": "Ga at 1.84 Å (4 O), Ga at 1.88 Å (4 O), Ga at 2.06 Å (5 O)", "moved_from_there_Å": 0.14, "initial-state_shift_in_r²SCAN_eV": 0.67, "of_which_the_change_from_the_perfect_film_eV": 0.79, "shift_with_the_hole_eV": {"r²SCAN": 0.61, "LAK": 0.63, "HSE06": 0.65}}, {"line": "Zn 2p of atom 57", "is": "the nearest metal to an H on metal", "neighbours": "O at 1.87, 1.95 and 2.19 Å; H at 1.69 Å; nearest metal Ga at 2.91 Å", "from_the_defect_Å": 1.69, "in_the_perfect_film": "O at 1.86, 1.99, 2.03 and 2.13 Å; nearest metal Ga at 2.71 Å", "moved_from_there_Å": 0.12, "initial-state_shift_in_r²SCAN_eV": 0.83, "of_which_the_change_from_the_perfect_film_eV": 0.39, "shift_with_the_hole_eV": {"r²SCAN": 0.45, "LAK": 0.44, "HSE06": 0.45}}, {"line": "Zn 2p of atom 52", "is": "a metal with a share of the trapped electrons", "neighbours": "O at 1.95, 1.99 and 2.11 Å; nearest metal Zn at 2.52 Å", "from_the_defect_Å": 2.46, "in_the_perfect_film": "O at 1.96, 1.99, 2.01 and 2.03 Å; nearest metal Zn at 2.73 Å", "moved_from_there_Å": 0.5, "s_electrons_gained_in_r²SCAN": 0.08, "initial-state_shift_in_r²SCAN_eV": 0.16, "of_which_the_change_from_the_perfect_film_eV": 0.18, "shift_with_the_hole_eV": {"r²SCAN": -0.65, "LAK": -0.72, "HSE06": -0.76}}], "other_atoms_within_4_Å": {"columns": "the atom (and its neighbours), its distance from the defect in Å, its initial-state shift in r²SCAN, and the change in that from the perfect film, in eV", "rows": ["Zn 59 (3 O and 1 H, was 5 O) 1.69 0.59 0.45", "Ga 43 (4 O, was 5 O) 2.24 0.90 0.74", "Zn 69 (3 O) 2.66 0.51 -0.59", "O 145 (InGaZn2) 2.78 0.32 0.31", "O 112 (GaZn2, was GaZn3) 2.79 -0.83 -0.36", "O 136 (In2Zn) 2.88 -0.28 0.00", "O 79 (InGaZn2) 2.90 0.37 -0.39", "O 116 (InGaZn2) 2.96 0.64 0.32", "O 100 (In2GaZn) 3.01 0.19 0.42", "O 163 (InGaZn) 3.09 0.36 0.20", "O 97 (GaZn3) 3.14 -0.69 0.03", "O 110 (InGa2Zn) 3.19 0.03 -0.12", "In 0 (5 O) 3.22 0.11 0.16", "Ga 37 (4 O) 3.27 0.39 0.39", "O 144 (Ga2Zn) 3.33 0.23 -0.08", "O 141 (InZn2) 3.50 -0.84 -0.13", "O 157 (Ga2Zn) 3.66 0.46 0.33", "Ga 36 (5 O) 3.67 -0.51 -0.15", "Zn 62 (4 O) 3.72 -0.45 -0.22", "O 77 (InZn3) 3.88 -0.17 -0.58", "Ga 34 (4 O) 3.89 0.15 -0.19", "Zn 53 (5 O) 3.90 -0.41 -0.12", "Ga 24 (4 O) 3.92 0.26 0.13", "Ga 39 (4 O) 3.98 0.28 0.24"]}, "initial-state_shifts_in_r²SCAN_of_the_cell's_95_O": {"mean_change_from_the_perfect_film_of_the_14_within_4_Å_eV": 0.05, "greatest_eV": {"here": 0.74, "at_the_same_sites_in_the_perfect_film": 0.98}, "number_over_+0.8_eV": {"here": 0, "at_the_same_sites_in_the_perfect_film": 4}}, "rough_addition_to_the_shifts_beside_the_defect_if_it_were_alone,_with_no_background_or_free_carriers,_as_a_point_charge_in_the_film's_calculated_static_permittivity_eV": -0.23, "mean_seconds_for_one_hole_on_16_vCPUs,_with_the_last_two_starting_from_r²SCAN's_orbitals": {"the start in PBEsol": 338, "r²SCAN": 580, "LAK": 654, "HSE06": 3291}, "run_times": ["r²SCAN ground state, with core levels and field gradients, in VASP, 2 runs (168 atoms): 612 to 653 s each on 16 vCPUs (Intel Xeon).", "single points with a core hole in r²SCAN, then LAK, then HSE06, in VASP, 3 runs (168 atoms): 3,635 to 5,864 s each on 16 vCPUs (AMD EPYC, Intel Xeon).", "LAK ground state, with core levels and field gradients, in VASP (168 atoms): 1,000 s on 16 vCPUs (AMD EPYC).", "HSE06 ground state, with core levels and field gradients, in VASP (168 atoms): 3,079 s on 16 vCPUs (AMD EPYC)."]}